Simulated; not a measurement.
{"formula": "SiC6N4H8F6", "space_group": "Cmmm", "property": "refractive index and optical absorption", "method": {"name": "r²SCAN+rVV10 by independent particles, moved to HSE06's gap, without excitons, local fields, phonons or spin–orbit coupling", "program": "dft", "known_error": "In our tests on three crystals of molecules or rare-gas atoms the refractive index was 6 to 9% too high, partly because their relaxed cells are denser than the measured ones."}, "notes": ["Local fields, which are strong in a molecule or a molecular ion, would lower the index most along its bonds, and can halve the birefringence.", "The onsets rest on HSE06's gap, which is too narrow in such crystals, and leave out excitons, which lower a real edge and so take back much of that error, or reverse it. In our two tests, that gap lay 0.3 and 0.4 eV above the measured edge of absorption.", "Coordinates of k are in the reciprocal axes of the conventional cell.", "The remaining notes are on the crystal's structure and ground state.", "In a crystal of molecules, the gap in r²SCAN+rVV10 was typically 35 to 45% narrower than by G₀W₀ in our tests."], "values": {"refractive_index_at_long_wavelengths": 1.63, "electronic_permittivity": 2.66, "refractive_index_at_589_nm": 1.66, "refractive_index_at_589_nm_by_polarisation": {"along a": 1.45, "along b": 1.8, "along c": 1.72}, "birefringence_at_long_wavelengths": 0.319, "birefringence_at_589_nm": 0.35, "abbe_number": 33, "onset_of_direct_absorption_at_1_per_μm_eV": 4.98, "onset_above_band_gap_eV": 0.46, "onset_of_direct_absorption_at_10_per_μm_eV": 5.55, "direct_absorption_at_589_nm_per_μm": 0, "efficiency_of_an_ideal_solar_cell_0.5_μm_thick_by_direct_absorption_percent": 0.0}, "structure": {"cell": {"a": 6.262, "b": 10.718, "c": 6.721}, "sites": [["Si", "2a", 0, 0, 0], ["C", "4j", 0, 0.4326, 0.5], ["C", "8n", 0, 0.3538, 0.3343], ["N", "8n", 0, 0.2366, 0.4003], ["H", "8n", 0, 0.1537, 0.3231], ["H", "8n", 0, 0.3746, 0.1775], ["F", "4g", 0.2673, 0, 0], ["F", "4i", 0, 0.1571, 0], ["F", "4k", 0, 0, 0.2586]], "relaxed_in": "r²SCAN+rVV10", "starting_structure": "a measured one from the Crystallography Open Database"}, "ground_state": {"method": "r²SCAN+rVV10", "program": "dft", "energy_above_hull_meV_per_atom": 196, "magnetic_order": "none"}, "notes_on_the_results": {"notes": ["Every transition is moved up by 0.84 eV, which makes the least direct gap 4.53 eV, as in HSE06. That is also its band gap, to within 0.02 eV.", "The transition across r²SCAN+rVV10's least direct gap, at the zone-boundary point k = (0, 0, 0.5), is forbidden or nearly so: its Kane energy 2|p|²/m is under 0.01 eV. The first transition at that point whose mean Kane energy is 1 eV or more lies 1.09 eV higher.", "Direct absorption that is under 1 per μm, but can still matter in a thick piece, begins at the least direct gap of 4.53 eV.", "Some polarisation reaches 1 per μm at 4.74 eV, and at 5.86 eV all of them do, a spread of 1.12 eV. By axis, it is first reached at 5.86 eV along a, 5.51 eV along b and 4.74 eV along c.", "Up to 12 eV, the mean ε₂, smoothed by 0.1 eV, has peaks of 4.4 at 5.8 eV, 2.7 at 7.1 eV and 1.5 at 11.1 eV."]}, "run_times": {"this_property": ["HSE06 single point with band energies (25 atoms, 3×3×3 k-mesh, bands at 5 k-points): 7 s on 16 vCPUs (AMD EPYC).", "r²SCAN+rVV10 single point with independent-particle optics (25 atoms, 72 k-points, 36-point k-mesh for the optics, 107 bands, k·p interpolation between the k-points): 41 s on 4 vCPUs (AMD EPYC).", "r²SCAN+rVV10 single point with independent-particle optics (25 atoms, 72 k-points, 1 k-point for the optics, 38 empty bands): 21 s on 4 vCPUs (AMD EPYC).", "Together these used 6.0 vCPU-minutes."]}}